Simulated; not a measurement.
{"formula": "Ba7SbSe5", "space_group": "Cmcm", "property": "Bader charges", "method": {"name": "r²SCAN+rVV10, with Bader's analysis of the density", "program": "our DFT code", "known_error": "In our tests on over 100 crystals, our DFT code's and VASP's mean charges of an element differed by 0.01 e in the median, and by about 0.3 e at most, in perchlorates, where our DFT code's match a calculation with all the electrons."}, "notes": ["Sites are numbered by element in the order of the structure's list, and are given only where an element's atoms differ by 0.05 e or more.", "A Bader charge is not an oxidation state: in a salt it's usually smaller, and in an alloy it also counts how the atoms share the space.", "Our own script averages the atoms' charges, and gives any maximum of the density on a bond between two like atoms of a non-metal or metalloid to those atoms.", "Electrons between the atoms, as in an electride, count as an atom's unless the density has a maximum there.", "The values leave out spin–orbit coupling.", "The remaining notes are on the crystal's structure and ground state.", "r²SCAN+rVV10 can give a metal moments that are too large, or that the real one lacks, and can choose the wrong order."], "caution": "The crystal's structure or ground state is in some doubt; see the notes after the results.", "structure": {"cell": {"a": 4.737, "b": 15.345, "c": 27.574}, "sites": [["Ba", "4c", 0, 0.4626, 0.25], ["Ba", "8f", 0, 0.0906, 0.6093], ["Ba", "8f", 0, 0.1813, 0.178], ["Ba", "8f", 0, 0.3639, 0.5351], ["Sb", "4c", 0, 0.7962, 0.25], ["Se", "4a", 0, 0, 0], ["Se", "8f", 0, 0.2731, 0.0728], ["Se", "8f", 0, 0.4558, 0.6412]], "relaxed_in": "r²SCAN+rVV10", "starting_structure": "a calculated one from the Alexandria database"}, "values": {"mean_charges_e": {"Ba": 1.34, "Sb": -1.91, "Se": -1.46}, "charges_of_unlike_sites_e": {"Ba1": 1.17, "Ba2": 1.42, "Ba3": 1.25, "Ba4": 1.43}, "mean_basin_volumes_Å3": {"Ba": 31.0, "Sb": 62.3, "Se": 43.5}, "electrons_outside_the_atoms_per_formula_unit": 0.17}, "ground_state": {"method": "r²SCAN+rVV10", "program": "our DFT code", "energy_above_hull_meV_per_atom": 28, "magnetic_order": "ferromagnetic", "kind_of_order_is_decided_in_this_method": false}, "notes_on_the_results": {"notes": ["The density has maxima away from the nuclei, whose 0.17 electrons per formula unit belong to no atom.", "The remaining notes are on the crystal's structure and ground state.", "The magnetic order is undecided, since a rougher run with opposed spins, which are slight within the atomic spheres, ended near or below parallel spins and wasn't followed up.", "The ground state's bands, in r²SCAN+rVV10, touch or overlap only slightly, and that functional can close a real gap."]}, "run_times": {"this_property": ["Our DFT code, r²SCAN+rVV10 single point with Bader charges (26 atoms, 96 k-points, spin-polarised): 4.1 min on 16 vCPUs (AMD EPYC)."]}}